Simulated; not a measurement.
{"formula": "InSb", "space_group": "Cmcm", "property": "lattice thermal conductivity", "of": {"temperature_K": 300}, "method": {"name": "the phonons' Boltzmann equation with three-phonon, four-phonon and isotope scattering but none by electrons, and wave-like tunnelling between branches, on forces from r²SCAN+rVV10", "program": "The DFT code, phono3py 4.13 and FourPhonon 1.3, with our own scripts for the force constants", "known_error": "In our test on six metals, against the lattice's part in published calculations that have the electrons' scattering, three came within 15% and three were about 2 to 4 times too high, and four carbides and nitrides that we checked for their high values were 4 to 9 times too high."}, "notes": ["The conductivity is a mean over directions, for the perfect lattice as it is at 0 K, whether or not that survives to this temperature.", "The force constants were fitted to the forces in 118 randomly displaced supercells, without the long-range forces of Born charges, which need a gap.", "The strongest bonds set the cubic forces' share, which says little of a loosely held atom.", "The carriers' medians are weighted by the heat that each mode carries, and that of the free path needn't be the product of the other two. These medians follow whichever modes still carry the heat, so more scattering can raise them.", "The carriers' speed along a direction is only its part that way, and the figures that name no direction are of the mean.", "Branches are counted from the lowest at each wavevector.", "The phonons' mesh has 726 wavevectors, and a listed mode's share of the heat is that of all its equivalent wavevectors together. The modes nearest Γ also stand for the longer waves that the mesh misses, so their shares, and those of the lowest frequencies, depend on the mesh. The four-phonon rates are sampled at random, so the lifetime and share of a mode that is scattered mostly that way can be far off.", "Tunnelling between branches is in the conductivity, and is left out of the shares of the heat and of the medians.", "The grains' walls are taken to scatter every phonon. The values by axis within one grain have the bulk crystal's tunnelling.", "An element's sites are numbered in the order in which the structure lists them.", "The heat capacity and the diffusivity too are the vibrations' alone.", "The supercells' electrons are smeared by 0.2 eV, which weakens any anomaly that comes from the Fermi surface.", "Wavevectors q are in the reciprocal axes of the conventional cell.", "The values leave out spin–orbit coupling.", "The remaining notes are on the crystal's structure and ground state.", "A real form can lie above another if it is made at high pressure or temperature. DFT can also misrank two forms, as r²SCAN puts rutile above anatase, and hcp Co above bcc."], "caution": "Some of these results are doubtful; see the notes after them.", "structure": {"cell": {"a": 6.008, "b": 6.187, "c": 18.036}, "sites": [["In", "4c", 0, 0.0574, 0.25], ["In", "8f", 0, 0.4291, 0.0891], ["Sb", "4c", 0, 0.5546, 0.25], ["Sb", "8f", 0, 0.0707, 0.576]], "relaxed_in": "r²SCAN+rVV10", "starting_structure": "a calculated one from the Materials Project"}, "values": {"conductivity_W_per_m_K": 1.8, "conductivity_by_axis_W_per_m_K": {"a": 3.1, "b": 1.8, "c": 0.54}, "isotopically_pure_conductivity_W_per_m_K": 1.8, "conductivity_in_100_nm_grains_W_per_m_K": 1.5, "conductivity_by_axis_within_one_100_nm_grain_W_per_m_K": {"a": 2.7, "b": 1.4, "c": 0.34}, "frequency_below_which_heat_is_carried_in_100_nm_grains_cm-1": {"50%": 51, "90%": 95}, "percent_of_heat_by_the_lowest_three_branches_in_100_nm_grains": 16, "lattice_thermal_diffusivity_mm2_per_s": 1.2, "isochoric_heat_capacity_MJ_per_m3_K": 1.46, "heat_carriers": {"median_free_path_nm": 6.9, "median_speed_km_per_s": 1.8, "median_lifetime_ps": 3.4, "percent_of_heat_capacity_that_carries_half_the_heat": 4.3}, "heat_carriers_along_the_best_direction": {"median_speed_km_per_s": 1.9, "median_lifetime_ps": 2.9, "percent_of_heat_capacity_that_carries_half_the_heat": 3.4}, "heat_carriers_along_the_worst_direction": {"median_speed_km_per_s": 1.1, "median_lifetime_ps": 53, "percent_of_heat_capacity_that_carries_half_the_heat": 0.04}, "frequency_below_which_heat_is_carried_cm-1": {"50%": 46, "90%": 91}, "percent_of_heat_by_frequency_cm-1": {"0 to 20": 18, "20 to 40": 24, "40 to 60": 25, "60 to 80": 18, "80 to 100": 7, "100 to 120": 2, "over 120": 5}, "percent_of_heat_by_branch": {"1": 7, "2": 12, "3": 6, "4": 6, "5": 5, "6": 6, "7 to 36": 58}, "modes_that_carry_the_most_heat": [{"branch": 2, "at": "q = (0, 1/11, 0)", "equivalent_wavevectors": 2, "frequency_cm-1": 10, "speed_km_per_s": 1.9, "lifetime_ps": 240, "percent_of_heat": 3.1}, {"branch": 2, "at": "q = (0, 0, 1/3)", "equivalent_wavevectors": 2, "frequency_cm-1": 10, "speed_km_per_s": 1.6, "lifetime_ps": 260, "percent_of_heat": 3.1}, {"branch": 1, "at": "q = (1/11, 0, 0)", "equivalent_wavevectors": 2, "frequency_cm-1": 8, "speed_km_per_s": 1.5, "lifetime_ps": 250, "percent_of_heat": 2.1}, {"branch": 2, "at": "q = (1/11, 0, 0)", "equivalent_wavevectors": 2, "frequency_cm-1": 8, "speed_km_per_s": 1.5, "lifetime_ps": 180, "percent_of_heat": 1.6}, {"branch": 7, "at": "q = (1/11, 1/11, 1/3)", "equivalent_wavevectors": 8, "frequency_cm-1": 29, "speed_km_per_s": 2.9, "lifetime_ps": 13, "percent_of_heat": 1.4}, {"branch": 2, "at": "q = (0, 1/11, 1/3)", "equivalent_wavevectors": 4, "frequency_cm-1": 14, "speed_km_per_s": 1.7, "lifetime_ps": 60, "percent_of_heat": 1.3}, {"branch": 5, "at": "q = (1/11, 1/11, 0)", "equivalent_wavevectors": 4, "frequency_cm-1": 26, "speed_km_per_s": 3.4, "lifetime_ps": 16, "percent_of_heat": 1.2}, {"branch": 6, "at": "q = (1/11, 0, 1/3)", "equivalent_wavevectors": 4, "frequency_cm-1": 24, "speed_km_per_s": 3.1, "lifetime_ps": 13, "percent_of_heat": 0.9}], "heat_capacity_weighted_anharmonic_linewidth_percent_of_frequency": 6.4, "cubic_forces_at_classical_thermal_displacements_percent_of_harmonic": 30, "four_phonon_percent_of_heat_carrying_phonons_scattering": 21, "tunnelling_percent_of_conductivity": 10}, "measured": ["Measured on InSb (zincblende, F-43m): thermal conductivity 17 W/(m K) (298 K).", "Measured on InSb (zincblende, F-43m): thermal conductivity 18 W/(m K) (298 K).", "Measured on InSb (cubic, F-43m): thermal conductivity 0.17 W/(cm K) (300 K).", "Measured on InSb (F-43m): thermal conductivity 0.18 W/(cm K) (300 K).", "Measured on InSb (sphalerite, F-43m): thermal conductivity 16 W/(m K) (300 K).", "Measured on InSb (F-43m): thermal conductivity 0.17 W/(cm K) (273 K).", "Measured on InSb (F-43m): thermal conductivity 0.16 W/(cm K) (300 K, lattice part, n-type)."], "ground_state": {"method": "r²SCAN+rVV10", "program": "dft", "energy_above_hull_meV_per_atom": 136, "magnetic_order": "none"}, "notes_on_the_results": {"notes": ["In r²SCAN+rVV10 the crystal has no gap, or one of under 0.1 eV. Heat that electrons carry, which is most of a good metal's, is left out, and so is their scattering of phonons. In our test, InAs, InSb and black phosphorus, whose calculated gaps are under 0.1 eV, came within 13% of their measured conductivities. Cu, TiC and θ-TaN came within 15% of the lattice's part in published calculations that have that scattering, but W was 4 times as high. Al was about 2 to 3.5 times as high as published even without it. TiN, HfN, TaC and NbC, which were checked for their high values, were 4 to 9 times as high as published lattice parts.", "The conductivity would be 29% higher without four-phonon scattering, and 3% lower in the relaxation-time approximation.", "Our own correction for the longest sound waves, which phono3py's mesh samples poorly, gives 7% of the conductivity.", "Tunnelling isn't calculated again for the mean values without four-phonon scattering, with one isotope of each element and in grains, but is held at 0.18 W/(m K).", "By the fitted force constants, the lowest optical mode at Γ is 16 cm⁻¹, with 50% of its kinetic energy on In (37% on In2 and 14% on In1) and 50% on Sb (47% on Sb2); and the lowest mode of the waves that double the cell, at q = (0, 0, 1/2), is 11 cm⁻¹, moving the atoms mostly along b, with 51% of its kinetic energy on Sb (36% on Sb2 and 14% on Sb1) and 49% on In (35% on In2 and 15% on In1). Under 40 cm⁻¹ the fit can be off by tens of cm⁻¹, and can hide a weak instability.", "At 300 K its phonons are strongly damped. Heat then also shifts their frequencies, which is left out, and can change the value by a third or more.", "In its harmonic spectrum, by frozen waves, a mode at Γ or on the zone's boundary is too soft, beside the calculation's noise, to be sure of its frequency or that it's real.", "The remaining notes are on the crystal's structure and ground state.", "The crystal lies 136 meV per atom above another structure of this formula, a measured one (COD 9008853) in space group F-43m."]}, "run_times": {"this_property": ["Drawing of randomly displaced supercells: 1 s on 4 vCPUs (AMD EPYC).", "r²SCAN+rVV10 single point, 122 runs: from 23 s (36 atoms, 24 k-points) to 2.3 min (60 atoms, 32 k-points) on 16 vCPUs (AMD EPYC), summing to 2.5 h.", "phono3py and FourPhonon, phonon Boltzmann transport with three-phonon scattering and randomly sampled four-phonon processes, after a fit of force constants to given forces (12 atoms, 726 three-phonon q-points): 3.9 min on 16 vCPUs (AMD EPYC).", "Together these used 41 vCPU-hours."]}}